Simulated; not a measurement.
{"film": "amorphous TiSi₂O₆", "guest": "Ba", "charge": "+2", "method": "Plane-wave PAW DFT in our DFT code, at Γ, in fixed periodic cells with one added atom of the guest. Many starts were proposed by a learned potential, and r²SCAN found every structure here, with a cutoff of 330 eV, coarse grids and a held total spin. Energies are single points at those structures, with a free spin and the program's search for lower electronic states, in r²SCAN, r²SCAN+rVV10 and PBEsol at 570 eV, and in HSE06 and DD-PBE0 at 510 eV. (The cutoffs are smooth, and the program's warnings quote their upper ends, 10% higher.) Another method may prefer another site, spin or path than r²SCAN's. DD-PBE0 is PBE0 with 1/ε∞ of exact exchange, here 0.37. A full shell with a wide gap was tested for a magnetic state only in r²SCAN. There is no spin–orbit coupling, and no thermal or zero-point term. A cell's highest filled and lowest empty Kohn–Sham levels are given where they lie at the guest, shifted for its images, which can put them outside the gap.", "cells": "The film is modelled by 5 periodic cells, with no surface, which were chosen from 8 for a low energy and a wide gap. They were quenched from the melt, with springs to keep hot anions from pairing: 3 by the learned potential NEP89, under 1 GPa, at a median of about 10 K/ps and 2 by the learned potential PET-MAD-S 1.6 at a median of about 300 K/ps. The learned potential PET-MAD-S 1.6 then annealed each briefly and kept whichever of 210 or more local disturbances lowered it, and r²SCAN+rVV10 relaxed it to zero stress. This record uses 2 of them.", "check_against_measurements": "This film and charge haven't been checked. In the method's main check, which it missed, singly charged ions' barriers in SiO₂ and As₂Se₃ were about a quarter too low. Six looser comparisons were from 56% too low to 31% too high, and four disputed or doubtful measurements were missed by factors of 2 to 9.", "known_errors": "Cells' barriers scatter by a median 21% of their mean. A missed chain leaves a barrier too high, and a missed site too low. Searched twice as hard from another seed, 11 barriers under 2.8 eV moved by a mean of 7% (37% at worst). Higher ones are usually too high: 11 moved by a mean of 12% (39% at worst), mostly downwards. The RPA, at r²SCAN's structures, differed from 113 full shells' barriers by a mean of 4%, and VASP's r²SCAN from 14 barriers by 1%. In cells four times as large, 9 barriers at charge +1 moved by a mean of 1.4%, and 3 other saddles weren't found again. Real films have rarer and deeper traps, and other defects, than a few small cells do.", "film_alone": {"atoms_in_a_cell": {"O": 72, "Si": 24, "Ti": 12}, "density_g_per_cm3": 2.47, "r²SCAN_permittivity_at_Γ_as_a_median_of_three_cells": {"static": 5.7, "optical": 2.7}, "gap_at_Γ_eV": {"r²SCAN": 3.78, "r²SCAN+rVV10": 3.78, "PBEsol": 3.38, "HSE06": 5.08, "DD-PBE0": 7.1}}, "definitions": "A cell's barrier is the highest top on the lowest chain of hops found that takes the guest from its lowest site to a site at least 10 Å away, and counts from the lowest site. The search, in r²SCAN, pulled the guest from the low sites in many directions, ran elastic bands between some of them, converged the saddles that mattered, and relaxed to both sides of each. The other methods were run only at the first site and r²SCAN's one or two highest tops, so they can miss their own highest. It's that atom's own barrier, with no field and no other defect. The charge is the whole cell's, and the barrier has no correction for its images. The film's strain energy is that of its atoms as they stand, with the guest taken away, over the untouched film. Its lasting change compares the last site with the first, each emptied and relaxed. Two of the film's atoms count as bonded up to 0.33 Å over their covalent radii's sum, unless both are Si, Ge, B or P and they share two or more N, O or C neighbours. A bond is listed as broken or made only if their distance also changes by over 0.5 Å, and a metal's contacts with metals, Si or Ge aren't listed.", "this_charge's_mean_energy_over_the_stablest_at_mid-gap_eV": {"r²SCAN": 0.0, "HSE06": 0.0}, "mean_barrier_eV": {"r²SCAN": 2.42, "r²SCAN+rVV10": 2.38, "PBEsol": 2.05, "HSE06": 2.52, "DD-PBE0": 2.59}, "methods_spread_percent_of_r²SCAN's": 22, "methods_agree_on_the_cells'_order": true, "rates": {"about": "log₁₀ of the rate a second of such a move, from each method's mean barrier, with an assumed prefactor of 10¹³ a second, no field, and the film and the charge unchanged. An error of 0.2 eV is 1.5 powers of ten at 400 °C.", "100 °C": {"r²SCAN": -19.7, "r²SCAN+rVV10": -19.1, "PBEsol": -14.7, "HSE06": -21.0, "DD-PBE0": -22.0, "r²SCAN's_slowest_and_fastest_cells": [-23.4, -15.9]}, "400 °C": {"r²SCAN": -5.1, "r²SCAN+rVV10": -4.8, "PBEsol": -2.3, "HSE06": -5.9, "DD-PBE0": -6.4, "r²SCAN's_slowest_and_fastest_cells": [-7.2, -3.0]}}, "by_cell": {"cell 1": {"search": "286 pulls and 9 bands met 38 sites and 14 converged saddles, in 8,423 force calls, of which the last 3,692 gained little or nothing.", "barrier_eV": {"r²SCAN": 2.14, "r²SCAN+rVV10": 2.08, "PBEsol": 1.79, "HSE06": 2.3, "DD-PBE0": 2.38}, "r²SCAN": {"lowest_site": {"film's_bonds_changed": {"broken": {"Si–O": 1, "Ti–O": 1}, "made": {"Ti–O": 1}}, "neighbours_Å": "O 2.68, O 2.69, O 2.77, O 2.78, O 2.84, O 3.13, O 3.23, O 3.30, O 3.31", "guest's_Bader_charge_e": 1.72, "cell's_moment_μB": 0, "film's_strain_energy_eV": 1.22, "atoms_within_3.6_Å_of_the_guest_xyz": "O -1.36 2.13 -0.89; O 0.75 1.94 1.70; O -1.18 -2.50 0.08; O 0.90 1.70 -2.00; O 2.03 -0.57 -1.90; O -2.28 -1.10 -1.83; O -0.71 0.42 3.12; Si -2.63 -1.88 -0.46; O 2.98 0.89 1.12; O -3.13 -0.85 0.68; Si -0.60 1.97 2.63; Si -0.33 2.78 -1.93; O -1.84 2.31 1.70; Si 1.76 0.69 -2.92"}, "highest_top": {"distance_from_the_lowest_site_Å": 5.9, "film's_bonds_changed_since_then": {"made": {"Ti–O": 2}}, "neighbours_Å": "O 2.58, O 2.58, O 2.60, O 2.70, O 2.73, O 2.81, O 2.87, O 3.22", "guest's_Bader_charge_e": 1.64, "cell's_moment_μB": 0, "film's_strain_energy_eV": 2.17, "atoms_within_3.6_Å_of_the_guest_xyz": "O -1.56 1.97 -0.56; O -0.48 -2.20 -1.27; O 1.57 -2.03 0.43; O -2.39 -0.37 -1.20; O 1.91 0.17 1.93; O 0.35 2.57 1.09; O 2.84 -0.03 -0.45; Si 2.67 -0.95 0.91; Si -2.25 1.14 -1.80; Si -2.11 -2.01 -1.27; O -0.68 -0.80 3.05; Si -0.95 3.22 0.32; O -1.14 1.06 -2.99; Ti 1.91 2.17 2.01"}, "hops": [{"top_eV": 2.14, "neighbours_at_the_top_Å": "O 2.58, O 2.58, O 2.60, O 2.70, O 2.73, O 2.81, O 2.87, O 3.22", "next_site_eV": 0.43, "neighbours_there_Å": "O 2.65, O 2.67, O 2.67, O 2.69, O 2.79, O 2.83, O 2.91, O 2.94", "guest_moves_Å": 7.0, "film's_largest_move_Å": 1.4, "lesser_sites_passed": 3}, {"top_eV": 1.76, "neighbours_at_the_top_Å": "O 2.44, O 2.54, O 2.57, O 2.66, O 2.82, O 2.85, O 3.18", "next_site_eV": 0.08, "neighbours_there_Å": "O 2.85, O 2.91, O 2.91, O 2.93, O 2.95, O 3.04, O 3.05, O 3.09", "guest_moves_Å": 5.1, "film's_largest_move_Å": 0.6, "lesser_sites_passed": 1}], "film's_bonds_changed_at_the_end": {"broken": {"Ti–O": 1}, "made": {"Si–O": 1, "Ti–O": 2}}, "lasting_change_in_the_film_eV": 0.02}}, "cell 2": {"search": "153 pulls and 9 bands met 47 sites and 12 converged saddles, in 5,758 force calls, of which the last 3,760 gained little or nothing.", "barrier_eV": {"r²SCAN": 2.69, "r²SCAN+rVV10": 2.68, "PBEsol": 2.32, "HSE06": 2.73, "DD-PBE0": 2.81}, "r²SCAN": {"lowest_site": {"film's_bonds_changed": {"broken": {"Ti–O": 2}, "made": {"Ti–O": 4}}, "neighbours_Å": "O 2.59, O 2.73, O 2.86, O 3.06, O 3.09, O 3.09, O 3.10, O 3.15, O 3.35", "guest's_Bader_charge_e": 1.74, "cell's_moment_μB": 0, "film's_strain_energy_eV": 1.94, "atoms_within_3.6_Å_of_the_guest_xyz": "O -0.25 1.64 -1.99; O -0.38 -2.03 -1.78; O 2.77 -0.66 0.23; O -2.52 0.27 -1.72; O -2.39 -0.92 1.73; O 2.14 1.51 1.64; O -0.71 2.84 1.00; O -0.09 -1.11 2.95; O -1.40 1.11 2.84; Si -1.58 -0.46 3.08"}, "highest_top": {"distance_from_the_lowest_site_Å": 3.6, "film's_bonds_changed_since_then": {"made": {"Ti–O": 1}}, "neighbours_Å": "O 2.59, O 2.62, O 2.66, O 2.70, O 2.76, O 2.82", "guest's_Bader_charge_e": 1.7, "cell's_moment_μB": 0, "film's_strain_energy_eV": 2.85, "atoms_within_3.6_Å_of_the_guest_xyz": "O 1.38 -2.10 -0.63; O -0.55 1.90 1.71; O -1.82 1.84 -0.62; O 1.90 0.11 -1.92; O 0.07 -2.20 1.66; O -0.73 0.62 -2.65; Si 1.42 -2.78 0.88; Si 2.11 -1.52 -2.00; Si -1.78 2.63 0.84; Si -1.40 2.07 -2.21; O 1.79 1.17 2.69"}, "hops": [{"top_eV": 2.69, "neighbours_at_the_top_Å": "O 2.59, O 2.62, O 2.66, O 2.70, O 2.76, O 2.82", "next_site_eV": 0.92, "neighbours_there_Å": "O 2.70, O 2.74, O 2.74, O 2.83, O 2.96, O 3.01, O 3.03, O 3.10", "guest_moves_Å": 6.4, "film's_largest_move_Å": 0.8}, {"top_eV": 1.88, "neighbours_at_the_top_Å": "O 2.57, O 2.60, O 2.76, O 2.76, O 3.25, O 3.38", "next_site_eV": 0.46, "neighbours_there_Å": "O 2.60, O 2.66, O 2.78, O 2.78, O 3.33, O 3.37", "guest_moves_Å": 6.4, "film's_largest_move_Å": 1.0, "lesser_sites_passed": 2}], "film's_bonds_changed_at_the_end": "none", "lasting_change_in_the_film_eV": 0.0}}}, "doubts": ["Some of these results are doubtful; see the notes after them."], "notes_on_the_results": {"doubts": ["In cell 2 a clearly lower chain goes 9.5 Å, so the barrier depends much on the distance that is asked."]}, "run_times": ["further relaxations at one charge, in r²SCAN at the searches' cutoff, in our DFT code, 2 runs (109 atoms): 53 to 58 s each on one H100.", "a stretch of the search for hops, in r²SCAN at the searches' cutoff, in our DFT code, 2 runs (109 atoms): 640 to 924 s each on one H100.", "single points in r²SCAN, with the search for lower states, in our DFT code, 6 runs (108 to 109 atoms): 167 to 402 s each on 8 vCPUs (AMD EPYC 9755).", "single points in r²SCAN, then r²SCAN+rVV10, then PBEsol, with the search for lower states, in our DFT code, 4 runs (109 atoms): 136 to 385 s each on 8 vCPUs (AMD EPYC 9755).", "single points in HSE06, then DD-PBE0, with the search for lower states, in our DFT code, 4 runs (109 atoms): 16 to 25 s each on one H100.", "relaxations of the film with the guest taken out, in r²SCAN at the searches' cutoff, in our DFT code, 2 runs (108 atoms): 184 to 508 s each on 4 vCPUs (AMD EPYC 9755)."]}